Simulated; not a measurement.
{"property": "migration barrier of a dopant or an impurity", "host": "GaSb", "host_structure": "zinc-blende", "guest": "B", "defect": "interstitial B", "charge": 1, "unpaired_electrons": 0, "choice_of_charge": "A rough first look in r²SCAN tried the charges +3, +1 and −1, and set aside +3, for which it had no lowest form that held its carriers. This one was taken as the lowest of the rest over part of the gap. It needn't be the stable one at a given Fermi level.", "definition": "The highest point of the lowest path that was found on which the guest can travel without end in at least one direction, counted from the defect's lowest form (a form is a relaxed local minimum), at a fixed charge and spin. As for diffusion in equilibrium, the path needn't pass through that form, though a guest that starts there has to get out of it first. The guest may take a host atom's site while that atom stays beside it (within 3.3 Å for the lowest form, unless the path has a lower one, and about 4.7 Å on the way, or 0.3 Å more in the larger cell). It leaves out the energy to form the defect, and any trapping at others.", "method": "Plane-wave PAW DFT in our DFT code, on the host's r²SCAN lattice, with the supercell fixed and all atoms free. Forms were relaxed from many starts and joined by climbing-image elastic bands, in r²SCAN at 420 eV, in 64 sites with 2×2×2 k-points. The search then went on from its low forms and hops in 128 sites with one mean-value k-point. In all it took 95 relaxations and 64 bands in r²SCAN. r²SCAN's barrier is from single points on the deciding structures, at 520 eV with 2×2×2 k-points. HSE06's adds to each of those the change from r²SCAN to HSE06 in the 64-site cell, where both relaxed the forms and the bands. HSE06 had no search of its own. The barrier has no spin polarisation. Single points at 420 eV, with the searches' k-points, then tested the lowest form and the highest saddle against r²SCAN's triplet and, if that lay under 2.5 eV above, against a start with opposite spins. Warnings about magnetism can come from those. A charged cell has a uniform background, and no correction, which would nearly cancel in a barrier. There is no zero-point, thermal, spin–orbit or added dispersion term.", "known_errors": "Against measured barriers of interstitials, r²SCAN missed 13 in covalent semiconductors, mostly silicon, by 0.11 eV on average (at worst 0.75 too low); 5 of H, Li and He in TiO₂, SnO₂ and In₂O₃ by 0.42 eV on average (at worst 1.15 too low); and 10 loosely measured ones, most in nitrides, by 0.43 eV on average (at worst 1.15 too low). HSE06 did about as well. None was of a halogen or in HfO₂, ZrO₂ or Al₂O₃, and a measured barrier can include trapping or be along a harder direction. The search can miss a lower form or path. A second one, with other random starts and twice the effort, moved 3 of 97 barriers by over 0.1 eV. VASP, on the same structures, came within 0.02 eV of 18 r²SCAN barriers of closed-shell defects in hosts with a gap, on average, and 0.11 at worst.", "migration_barrier_eV": {"r2SCAN": 0.76, "HSE06": 0.9}, "r2SCAN_barrier_is_for_travel": "in all three dimensions, to within about 0.05 eV", "directions": {"about": "These are r²SCAN's as relaxed, and those by extent count from form A. Directions and planes are in the conventional cell, and stand for their equivalents, which together may span more dimensions than one path does. All but the lowest had a lighter search, and so are upper bounds.", "r2SCAN_barriers_by_extent_of_travel_eV": {"in all three dimensions": 0.76}}, "path": {"about": "Structures and energies here are r²SCAN's as relaxed, before the final single points, and energies count from form A. A letter stands for all of a form's copies by symmetry, and a hop may be taken either way. Up to five of the lowest forms are listed, with those on the path. Other atoms than those named may lie well off their sites.", "forms": {"A": {"r2SCAN_energy_eV": 0.0, "is": "B 0.7 Å from a site of Ga, with a displaced Ga atom 1.9 Å from it. Nearest to the guest are 1 Ga at 1.95 Å and 3 Sb at 2.32 to 2.36 Å."}, "B": {"r2SCAN_energy_eV": 0.01, "is": "B between the sites. Nearest to the guest are 1 Ga at 1.96 Å and 2 Sb at 2.19 to 2.21 Å."}, "C": {"r2SCAN_energy_eV": 0.5, "is": "B between the sites. Nearest to the guest are 2 Ga at 2.06 to 2.11 Å and 1 Sb at 2.09 Å."}, "D": {"r2SCAN_energy_eV": 0.57, "is": "B between the sites. Nearest to the guest are 1 Ga at 1.96 Å and 1 Sb at 2.07 Å."}, "E": {"r2SCAN_energy_eV": 0.58, "is": "B between the sites. Nearest to the guest are 4 Sb at 2.49 to 2.67 Å and 1 Ga at 3.02 Å."}}, "hops": [{"hop": 1, "between": ["B", "A"], "largest_moves": "Ga by 1.0 Å and B by 0.9 Å", "r2SCAN_energies_along_it_eV": [0.01, 0.1, 0.25, 0.03, -0.03]}, {"hop": 2, "between": ["B", "D"], "largest_moves": "B by 1.2 Å", "r2SCAN_energies_along_it_eV": [0.01, 0.17, 0.67, 0.57, 0.55], "is_the_highest": true}, {"hop": 3, "between": ["C", "D"], "largest_moves": "B by 1.1 Å and Sb by 0.9 Å", "r2SCAN_energies_along_it_eV": [0.5, 0.6, 0.78, 0.64, 0.59]}], "a_sequence_of_hops_that_repeats": [1, 2, 3, 3, 2, 1], "at_the_highest_saddle": "Nearest to the guest are 1 Ga at 1.94 Å and 1 Sb at 2.11 Å.", "in_HSE06": "Its value is from another path than this one, which comes close in r²SCAN."}, "r2SCAN_as_relaxed_by_sites_in_the_supercell_eV": {"64": 0.76, "128": 0.76, "64, for the larger cell's form and saddle": 0.79}, "structures": {"about": "The cells are the host's r²SCAN ones. The atoms are those within 4.5 Å of the guest, in Å from it, as r²SCAN relaxed them. The saddle needn't lie beside the lowest form.", "space_group": "F-43m (216)", "conventional_cell_ang": [[6.132, 0.0, 0.0], [0.0, 6.132, 0.0], [0.0, 0.0, 6.132]], "supercell_ang": [[0.0, 12.265, 12.265], [12.265, 0.0, 12.265], [12.265, 12.265, 0.0]], "lowest_form": ["B 0.00 0.00 0.00", "Ga 1.15 1.11 -1.11", "Sb -1.12 1.66 1.17", "Sb -1.12 -1.17 -1.66", "Sb 1.71 -1.15 1.15", "Ga -2.71 0.28 2.75", "Ga -2.71 -2.76 -0.28", "Ga 0.34 -2.75 2.75", "Ga -2.61 3.34 -0.36", "Ga -2.61 0.36 -3.34", "Ga 0.41 3.33 2.65", "Ga 0.41 -2.65 -3.33", "Ga 3.38 0.37 2.65", "Ga 3.38 -2.65 -0.37", "Sb 2.59 2.50 -2.51"], "highest_saddle": ["B 0.00 0.00 0.00", "Ga 0.80 1.55 0.84", "Sb -1.20 -1.18 -1.28", "Sb 2.01 -0.68 1.97", "Sb 2.27 2.55 -1.04", "Ga -2.62 -2.41 0.62", "Sb -1.03 2.61 2.29", "Ga 0.68 -2.44 -2.68", "Ga -2.52 0.81 -2.57", "Ga 0.54 -2.22 3.58", "Ga 3.62 -2.22 0.49", "Sb -0.96 -3.83 2.09", "Ga -2.49 0.82 3.63"]}, "warnings_in_any_run_including_those_set_aside": {"cutoff_below_recommended": "The cutoff of 420 eV is below the recommended 500 eV.", "lost_moment": "An atom or the cell lost its initial magnetic moment.", "neb_end_point": "The first end point is roughly 0.002 eV above its minimum, with a residual force of 0.0272 eV/Å, so the barrier from this end point is underestimated.", "barrier_in_doubt": "The path is highest at an end point, so it has no barrier, to the accuracy of force_tolerance."}, "run_times": ["a first look at one charge, with several r²SCAN relaxations side by side, in our DFT code (65 atoms): 1,256 s on 16 vCPUs (AMD EPYC).", "a stretch of the search, which is many r²SCAN relaxations and elastic bands, in our DFT code, 8 runs (65 to 129 atoms): 1,019 to 6,583 s each on 16 vCPUs (AMD EPYC).", "r²SCAN single point, in our DFT code, 2 runs (65 atoms): 83 to 120 s each on 16 vCPUs (AMD EPYC).", "r²SCAN single point, at the higher cutoff and on the finer mesh, in our DFT code, 7 runs (129 atoms): 197 to 260 s each on 16 vCPUs (AMD EPYC).", "relaxations in r²SCAN and then in HSE06, in our DFT code, 2 runs (65 atoms): 372 to 376 s each on 16 vCPUs (AMD EPYC).", "elastic bands in r²SCAN and then in HSE06, with their ends' relaxations, in our DFT code, 5 runs (65 atoms): 701 to 1,007 s each on 32 vCPUs (AMD EPYC).", "HSE06 single point, in our DFT code (65 atoms): 340 s on 16 vCPUs (AMD EPYC).", "r²SCAN single points that test a closed shell against spin-polarised states, in our DFT code (129 atoms): 475 s on 16 vCPUs (AMD EPYC).", "r²SCAN and HSE06 single points that test a closed shell against spin-polarised states, in our DFT code, 2 runs (65 atoms): 2,422 to 2,433 s each on 16 vCPUs (AMD EPYC)."]}